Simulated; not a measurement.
{"material": "I-4 Zr₃Te(110) on I4/mcm Pt₃Ge(112)", "family": "joints between two conductors", "design": {"substrate": "Pt3Ge", "film": "Zr3Te", "fit": 1}, "method": "One abrupt interface between two stoichiometric slabs in vacuum, at 0 K, with the film strained to the substrate. Each crystal was relaxed beforehand in r²SCAN+rVV10 in VASP. The learned potential PET-MAD ranked its faces and endings, and with D3 chose the arrangement, and but for a ferromagnet set the film's thinning and inner displacements and each slab's far face, which DFT holds as they are. r²SCAN+rVV10 in our DFT code (PAW, 480 eV, dipole correction) relaxed up to 6 Å on each side of the interface, and the same atoms of each slab alone, for up to three pairs of endings. The values are those of the pair with the highest work of separation less what its two cuts cost in the potential.", "check_against_measurements": {"summary": "The works were compared with published values for 30 pairs. The 6 pairs of solid elements, whose values rest on estimated surface energies, were 0.27 J/m² off (root mean square), but the 24 of a metal on a carbide, nitride or boride, mostly measured as liquid drops and then raised by 28% (the median by which the solid metals' calculated surface energies exceed their liquids' measured surface tensions), were 1.3 J/m² too high on average, and their differences hardly beat predicting none (1.15 against 1.26 J/m²). The work functions of 41 faces, nearly all of elements, were 0.31 eV off, and 0.11 eV too low on average. Works between other compounds, and the distance, are unchecked. About a fifth of the library was added after this comparison: most of its magnets, ordered alloys and semimetals, every crystal of over 24 atoms, and those with Pr, Nd or a noble gas.", "properties": {"work of separation": {"bar": "missed, with an error in a change of 1.18 J/m², against a bar of 0.45 and 1.44 for predicting no change", "least_change_taken_as_resolved": "1.45 J/m²"}, "contact potential": {"bar": "missed, with an error in a change of 0.41 eV, against a bar of 0.30 and 0.82 for predicting no change", "least_change_taken_as_resolved": "0.45 eV"}}}, "known_limit": "Where a line on other endings gives only their values, their warnings weren't printed. Such an ending may have a field, charge in its bands, next to no gap or rearranged atoms, as about half of those in a test of junctions did.", "warnings": ["Nothing tests whether the two crystals would react, or whether this interface could be grown. Other faces, endings or oxygen contents can give very different values."], "caution": "Some of these results are doubtful; see the notes after them.", "substrate": {"formula": "Pt3Ge", "space_group": "I4/mcm", "lattice_lengths_A": [5.519, 5.519, 7.98], "face": "(112)", "cells_in_the_ending": 1, "outer_planes_before_relaxing": "Pt₂, Pt at 1.1 Å, Ge₂ at 1.4 Å, Pt at 1.7 Å", "bare_work_function_eV": 5.08}, "film": {"formula": "Zr3Te", "space_group": "I-4", "lattice_lengths_A": [11.365, 11.365, 5.649], "face": "(110)", "cells_in_the_ending": 1, "outer_planes_before_relaxing": "Zr, Zr₂ at 1.3 Å, Zr₂ at 1.7 Å, Zr at 3.0 Å", "bare_work_function_eV": 3.58}, "fit": "2 cells of Zr₃Te(110) on 2 of Pt₃Ge(112), with [001] along [11-1], in 87.1 Å² and 144 atoms; the film is strained by −1.2% and −2.9% in the plane and +1.9% along its normal", "values": {"work_of_separation_J_per_m2": 5.54, "shortest_distance_across_A": 2.64, "contact_potential_eV": -1.5}, "standard_errors": {"work_of_separation_J_per_m2": 0.19, "contact_potential_eV": 0.03, "shortest_distance_across_A": 0.03}, "definitions": {"work_of_separation_J_per_m2": "The energy to part the interface into two relaxed slabs, with the film still strained.", "shortest_distance_across_A": "The shortest distance between an atom of the substrate and one of the film.", "contact_potential_eV": "The film's work function less the substrate's, on the bare faces that join.", "standard_errors": "Rough allowances for tied endings, a field in a slab or charge in r²SCAN's bands. They aren't statistical, and leave out the method's own error."}, "search": ["the learned potential PET-MAD, with D3's dispersion, relaxed 120 placings of 9 pairs of endings, and has a work of separation of 5.67 J/m² for this one", "Pt₃Ge ends, before relaxing and in one cell of its face, in Pt₂, Pt at 1.1 Å, Ge₂ at 1.4 Å, Pt at 1.7 Å", "Zr₃Te ends, before relaxing and in one cell of its face, in Zr, Zr₂ at 1.3 Å, Zr₂ at 1.7 Å, Zr at 3.0 Å"], "other_endings": ["in the same DFT with Pt₃Ge ending in Ge, Pt at 0.3 Å, Pt₄ at 1.4 Å, Pt at 2.5 Å, which ranks 0.25 J/m² behind: contact potential −1.56 eV and work of separation 5.16 J/m²", "in the same DFT with Pt₃Ge ending in Ge₂, Pt at 0.3 Å, Pt₄ at 1.4 Å, Pt at 2.5 Å, which ranks 0.89 J/m² behind: contact potential −1.34 eV and work of separation 4.69 J/m²", "another pair of endings ties with the first, in this ranking or in the potential's alone, so its values could have come first"], "bonding": "shortest distance across 2.64 Å (Zr–Pt, the film's atom first); contacts within 1.17 times their covalent radii and 0.7 Å of both atoms' shortest: Zr–Pt 35.6 per nm² at 2.64–3.50 Å, Zr–Ge 12.6 per nm² at 2.80–3.27 Å", "structure": {"cell_A": [[5.581, 0.0, 0.0], [0.0, 15.61, 0.0], [0.0, 0.0, 43.2]], "symbols": "Pt Pt Pt Ge Ge Pt Pt Pt Pt Pt Pt Ge Ge Pt Pt Pt Pt Pt Pt Ge Ge Pt Pt Pt Pt Pt Pt Ge Ge Pt Pt Pt Pt Pt Pt Ge Ge Pt Pt Pt Pt Pt Pt Ge Ge Pt Pt Pt Pt Pt Pt Ge Ge Pt Pt Pt Pt Pt Pt Ge Ge Pt Pt Pt Pt Pt Pt Ge Ge Pt Pt Pt Pt Pt Pt Ge Ge Pt Pt Pt Te Te Zr Zr Zr Zr Zr Zr Te Te Zr Zr Zr Zr Zr Zr Te Te Zr Zr Zr Zr Zr Zr Te Te Zr Zr Zr Zr Zr Zr Te Te Zr Zr Zr Zr Zr Zr Te Te Zr Zr Zr Zr Zr Zr Te Te Zr Zr Zr Zr Zr Zr Te Te Zr Zr Zr Zr Zr Zr", "substrate_atoms": 80, "positions_from_the_learned_potential_A": [[1.43, 3.9, 6.64], [4.18, 3.37, 6.79], [5.3, 5.8, 7.56], [2.94, 5.63, 7.33], [2.92, 1.58, 7.75], [0.49, 1.87, 8.05], [4.43, 0.0, 9.17], [4.5, 3.89, 9.38], [1.74, 7.29, 8.7], [1.68, 4.46, 9.3], [2.59, 1.95, 10.21], [0.13, 1.93, 10.5], [0.26, 6.07, 10.53], [3.33, 5.89, 10.92], [1.55, 3.9, 11.98], [1.55, 0.0, 11.98], [4.34, 3.45, 11.98], [4.34, 0.45, 11.98], [5.39, 5.85, 13.05], [2.91, 5.85, 13.37], [2.91, 1.95, 13.37], [0.44, 1.95, 13.7], [4.3, 0.16, 14.71], [4.23, 3.86, 14.74], [1.52, 7.36, 14.8], [1.48, 4.33, 14.76], [2.48, 1.88, 15.85], [5.58, 1.88, 16.27], [5.39, 5.86, 15.73], [3.01, 5.83, 16.54], [1.34, 3.71, 17.51], [1.28, 0.04, 17.65], [4.05, 3.45, 17.51], [4.01, 0.35, 17.62], [5.34, 5.78, 18.09], [2.68, 6.95, 19.61], [4.07, 2.05, 19.49], [1.05, 1.99, 19.67], [4.02, 4.72, 20.15], [1.26, 4.79, 20.1], [1.43, 11.71, 6.64], [4.18, 11.17, 6.79], [5.3, 13.6, 7.56], [2.94, 13.43, 7.33], [2.92, 9.38, 7.75], [0.49, 9.67, 8.05], [4.43, 7.81, 9.17], [4.5, 11.7, 9.38], [1.74, 15.09, 8.7], [1.68, 12.27, 9.3], [2.59, 9.76, 10.21], [0.13, 9.73, 10.5], [0.26, 13.88, 10.53], [3.33, 13.7, 10.92], [1.55, 11.71, 11.98], [1.55, 7.8, 11.98], [4.34, 11.25, 11.98], [4.34, 8.26, 11.98], [5.39, 13.66, 13.05], [2.91, 13.66, 13.37], [2.91, 9.76, 13.37], [0.44, 9.76, 13.7], [4.26, 7.9, 14.85], [4.23, 11.53, 14.67], [1.46, 15.11, 14.78], [1.42, 12.19, 14.74], [2.44, 9.74, 15.9], [5.57, 9.66, 16.26], [0.34, 13.69, 16.48], [3.58, 13.64, 16.12], [1.3, 11.69, 17.51], [1.39, 7.88, 17.71], [4.1, 11.29, 17.48], [4.11, 8.22, 17.79], [5.4, 15.09, 19.87], [2.7, 13.61, 18.32], [3.86, 10.03, 19.56], [1.31, 9.91, 19.59], [4.11, 12.64, 20.12], [1.21, 12.65, 20.17], [3.73, 5.07, 36.56], [4.17, 9.57, 36.0], [0.93, 4.69, 35.57], [1.35, 10.26, 35.21], [2.76, 7.32, 34.91], [5.39, 7.88, 33.59], [4.13, 4.98, 33.49], [3.9, 10.54, 33.13], [1.37, 5.62, 32.89], [1.11, 10.15, 32.33], [2.86, 7.79, 31.76], [2.7, 4.48, 30.55], [5.26, 6.14, 30.46], [5.26, 9.07, 30.09], [2.7, 10.73, 30.0], [2.86, 7.41, 28.79], [1.11, 5.07, 28.19], [1.37, 9.56, 27.63], [3.91, 4.63, 27.47], [4.15, 10.21, 27.12], [5.34, 7.32, 26.97], [2.57, 7.86, 25.4], [1.38, 4.98, 25.25], [1.11, 10.53, 24.84], [4.18, 5.63, 24.76], [3.91, 10.1, 24.13], [0.11, 7.74, 23.53], [5.45, 4.48, 22.37], [2.58, 6.08, 22.29], [2.55, 8.95, 21.86], [5.49, 10.62, 21.73], [5.49, 7.46, 20.34], [0.94, 12.87, 36.56], [1.38, 1.76, 36.0], [3.72, 12.5, 35.57], [4.14, 2.45, 35.21], [5.55, 15.12, 34.91], [2.6, 0.08, 33.59], [1.34, 12.78, 33.49], [1.11, 2.74, 33.13], [4.16, 13.43, 32.89], [3.9, 2.35, 32.33], [0.07, 15.6, 31.76], [5.49, 12.28, 30.55], [2.46, 13.95, 30.46], [2.47, 1.26, 30.09], [5.49, 2.93, 30.0], [0.07, 15.22, 28.79], [3.9, 12.87, 28.19], [4.16, 1.75, 27.63], [1.12, 12.43, 27.47], [1.36, 2.41, 27.12], [2.55, 15.12, 26.97], [5.36, 0.05, 25.42], [4.18, 12.75, 25.26], [3.89, 2.76, 24.86], [1.4, 13.41, 24.78], [1.1, 2.32, 24.18], [2.87, 15.57, 23.63], [2.67, 12.27, 22.37], [5.35, 13.88, 22.35], [5.2, 1.2, 21.99], [2.59, 2.84, 21.74], [2.59, 15.33, 20.55]], "relaxed_positions_A": [[1.43, 3.9, 6.64], [4.18, 3.37, 6.79], [5.3, 5.8, 7.56], [2.94, 5.63, 7.33], [2.92, 1.58, 7.75], [0.49, 1.87, 8.05], [4.43, 0.0, 9.17], [4.5, 3.89, 9.38], [1.74, 7.29, 8.7], [1.68, 4.46, 9.3], [2.59, 1.95, 10.21], [0.13, 1.93, 10.5], [0.26, 6.07, 10.53], [3.33, 5.89, 10.92], [1.55, 3.9, 11.98], [1.55, 0.0, 11.98], [4.34, 3.45, 11.98], [4.34, 0.45, 11.98], [5.39, 5.85, 13.05], [2.91, 5.85, 13.37], [2.91, 1.95, 13.37], [0.44, 1.95, 13.7], [4.28, 0.14, 14.69], [4.25, 3.85, 14.76], [1.52, 7.37, 14.8], [1.51, 4.33, 14.75], [2.49, 1.88, 15.88], [5.61, 1.98, 16.22], [5.45, 5.86, 15.79], [3.03, 5.85, 16.55], [1.35, 3.78, 17.5], [1.43, -0.04, 17.65], [4.07, 3.44, 17.54], [4.16, 0.4, 17.54], [5.27, 5.8, 18.17], [2.78, 6.75, 19.5], [3.99, 1.98, 19.48], [1.02, 1.94, 19.6], [3.99, 4.56, 20.17], [1.23, 4.71, 20.11], [1.43, 11.71, 6.64], [4.18, 11.17, 6.79], [5.3, 13.6, 7.56], [2.94, 13.43, 7.33], [2.92, 9.38, 7.75], [0.49, 9.67, 8.05], [4.43, 7.81, 9.17], [4.5, 11.7, 9.38], [1.74, 15.09, 8.7], [1.68, 12.27, 9.3], [2.59, 9.76, 10.21], [0.13, 9.73, 10.5], [0.26, 13.88, 10.53], [3.33, 13.7, 10.92], [1.55, 11.71, 11.98], [1.55, 7.8, 11.98], [4.34, 11.25, 11.98], [4.34, 8.26, 11.98], [5.39, 13.66, 13.05], [2.91, 13.66, 13.37], [2.91, 9.76, 13.37], [0.44, 9.76, 13.7], [4.27, 7.9, 14.85], [4.24, 11.55, 14.68], [1.44, 15.13, 14.79], [1.44, 12.19, 14.74], [2.44, 9.74, 15.9], [5.56, 9.68, 16.23], [0.28, 13.69, 16.47], [3.5, 13.67, 16.13], [1.31, 11.69, 17.49], [1.45, 7.85, 17.73], [4.08, 11.3, 17.49], [4.16, 8.31, 17.8], [5.4, 15.02, 19.83], [2.73, 13.55, 18.36], [3.84, 10.05, 19.59], [1.25, 9.89, 19.57], [4.09, 12.6, 20.15], [1.18, 12.59, 20.17], [3.72, 5.09, 36.58], [4.17, 9.59, 36.02], [0.92, 4.71, 35.59], [1.34, 10.28, 35.23], [2.75, 7.34, 34.93], [5.39, 7.91, 33.61], [4.13, 5.0, 33.51], [3.9, 10.56, 33.15], [1.37, 5.64, 32.91], [1.1, 10.18, 32.35], [2.85, 7.82, 31.78], [2.69, 4.5, 30.57], [5.25, 6.17, 30.47], [5.25, 9.09, 30.11], [2.69, 10.75, 30.02], [2.86, 7.44, 28.81], [1.11, 5.09, 28.21], [1.37, 9.58, 27.65], [3.9, 4.65, 27.49], [4.14, 10.24, 27.14], [5.33, 7.34, 26.99], [2.56, 7.82, 25.42], [1.37, 4.95, 25.24], [1.13, 10.49, 24.84], [4.18, 5.6, 24.75], [3.91, 10.04, 24.16], [0.13, 7.71, 23.53], [5.44, 4.42, 22.37], [2.6, 6.01, 22.26], [2.5, 8.97, 21.89], [5.48, 10.62, 21.78], [5.55, 7.45, 20.36], [0.93, 12.9, 36.58], [1.38, 1.79, 36.02], [3.71, 12.52, 35.59], [4.13, 2.48, 35.23], [5.54, 15.14, 34.93], [2.6, 0.1, 33.61], [1.34, 12.81, 33.51], [1.11, 2.76, 33.15], [4.16, 13.45, 32.91], [3.89, 2.37, 32.35], [0.06, 15.62, 31.78], [5.48, 12.31, 30.57], [2.46, 13.97, 30.47], [2.46, 1.29, 30.11], [5.48, 2.95, 30.02], [0.07, 15.24, 28.81], [3.9, 12.9, 28.21], [4.16, 1.77, 27.65], [1.11, 12.46, 27.49], [1.35, 2.43, 27.14], [2.54, 15.15, 26.99], [5.34, 0.01, 25.46], [4.16, 12.71, 25.24], [3.86, 2.71, 24.87], [1.39, 13.38, 24.8], [1.07, 2.27, 24.21], [2.85, 15.55, 23.63], [2.66, 12.25, 22.39], [5.34, 13.85, 22.37], [5.22, 1.15, 21.98], [2.55, 2.74, 21.77], [2.56, 15.29, 20.57]], "largest_force_eV_per_A": 0.06}, "notes_on_the_results": {"warnings": ["The interface has rearranged, moving an atom of Pt in Pt₃Ge by 1.8 Å. The work includes that, and another search could end elsewhere."]}, "run_times": ["structure search with the learned potential PET-MAD and D3 (144 atoms): 526 s on 16 vCPUs (AMD EPYC).", "r²SCAN+rVV10 relaxation of a slab in our DFT code, 7 runs (64 to 144 atoms): 200 to 3,441 s each on 16 vCPUs (AMD EPYC, Intel Xeon).", "r²SCAN+rVV10 single point of a slab in our DFT code, 7 runs (64 to 144 atoms): 72 to 393 s each on 16 vCPUs (AMD EPYC, Intel Xeon)."]}